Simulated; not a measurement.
{"title": "A matched pair for the selective deposition of Ru: Ru(tmm)(CO)₃, with PhCOOH as the inhibitor, on Ru(0001) and on SiOCH", "precursor": "Ru(tmm)(CO)₃ [tricarbonyl(trimethylenemethane)ruthenium]", "inhibitor": "PhCOOH [benzoic acid]", "series": ["Selective deposition: Ru(tmm)(CO)₃ [tricarbonyl(trimethylenemethane)ruthenium], after each inhibitor, on two surfaces. The first is bare Ru(0001), and the second is methylated amorphous SiO₂ (a model of SiOCH), with 2.8 Si–CH₃ and 1.4 OH per nm²"], "method": "Plane-wave PAW DFT, on periodic slabs. Learned potentials quenched any glass and proposed the poses and paths, and r²SCAN+rVV10 refined the lowest, so it gives the structures, bond lengths and charges. The other functionals' energies are single points on those structures, with hybrids only where the slab has a gap. A lower pose or path may exist, and only a few sorts of first reaction were searched. On a layer those were up to three sorts at what is left of the surface, and one attack on the inhibitor.", "known_errors": "Such calculations failed our test of whether they predict a measured selectivity. A kinetic rule, which we fixed beforehand, turned their energies into a call of growth on one surface, on the other, or with no selectivity. It was right for 22 of 50 published cases (44%), where always saying “no selectivity” is right for 25. Of the 25 selective cases it got 6 and had 3 backwards, and it called 9 of the other 25 selective. Where all the functionals agreed it was right for 19 of 38. On 24 further cases it got 11, as does that same guess. This tests the slabs, the energies and that rule together, and says nothing of any one energy's accuracy. The simpler comparisons of rates that are given here weren't tested themselves, and neither they nor the methods' agreement should be read as a forecast of whether or where a film grows. Each surface is one small, ideal patch, which is taken to stay as it is. A rate is that of the most reactive site that was found, however scarce, so a face with few such sites can seem as reactive as one with many. Steps, grain boundaries, dirt, later reactions, the precursor's decomposition in the gas and the growth of nuclei are left out, so a ratio of first steps' rates isn't a film's selectivity. This method's transition states missed our check against measurements: r²SCAN+rVV10 put 18 of 19, mostly of small molecules on silicon and metals, lower against the gas than experiments do, and was off by 0.38 eV on average (76% of their mean size, or 3.7 decades in a rate at 250 °C), and rev-vdW-DF2 by 0.30 eV (59%). A second check judged r²SCAN+rVV10's mean errors by pass marks that we fixed beforehand. Its measurements are mostly of small molecules, and its desorptions mostly of weakly bound ones, near 200 K. The 55 free-energy barriers to desorption from metals were 22% off, mostly too high, which passes, but is no better than guessing one value for all (rev-vdW-DF2 was 30% off, mostly too low, and misses). Without Au and Ag r²SCAN+rVV10's error is 32%, which would miss. The 31 on bare oxides and graphite were 18% off, which passes (rev-vdW-DF2 was 29% off, and misses). The 20 prefactors of desorption were 1.5 decades off, mostly too high, which only just passes, but is no better than guessing one value for all. The 16 free-energy barriers to a first reaction on metals were 26% off, mostly too low, which misses (rev-vdW-DF2 was 26% off, mostly too low, and misses). The 14 free-energy barriers to a layer's decomposition on metals were 51% off, mostly too high, which misses, and is no better than guessing one value for all (rev-vdW-DF2 was 50% off, and misses). The worst was four times too high, in a perfect layer that left its fragments no free site, and 3 more layers gave no value. The 10 chances that a precursor reacts at a collision were 4.2 decades off, too high in 8, which misses, and is no better than guessing one value for all (rev-vdW-DF2 was 4.0 decades off, too high in 8, and misses). About half of those references are our estimates from the dose that saturates a face, whereas the calculation is for its best site. The 12 chances that H₂ or CH₄ reacts at a collision with a metal were 1.6 decades off, too high in 12, which passes (rev-vdW-DF2 was 1.0 decades off, too high in 10, and passes). The 43 full layers' densities were 27% off, which misses. On metals the outcome was right for 42 of 43 molecules that react on heating, and 18 of 27 that leave whole, which misses. Another 5 of its slowest cases hadn't ended. No rate was checked for a precursor of Mo, Ru or Hf, on a native oxide, or for any precursor on a layer. The SiOCH slab may not be in its lowest form. ", "definitions": "Energies are electronic ones, in eV, with no zero-point term. A binding energy, a top and a reaction energy count from the surface and the molecule apart, and are negative where they lie lower. A reaction's top is its highest saddle, or what stands in for one, and its products may lie higher still. Its barrier is that top above the whole molecule's bound state, as it's given. No barrier was searched between that state and the gas or a path's start, so the desorption barrier is taken as the binding's size. A reaction's values are those of the site where its path was followed, and its product may lie lower at another. A table of the fastest reaction's rates takes each method's own fastest at each temperature. But on a layer each reaction's way in from the gas was followed too, and gives the top where it's the harder step. A layer's loss counts from the intact layer, with any co-reactant apart. It's that of one of the better-held molecules, so a weaker one may go sooner, and the last ones later. A method that has no value for it is given r²SCAN+rVV10's in the fates. Those and the uptakes are a freshly dosed layer's, before any co-reactant. A star marks what is bound to the surface, and ·H a molecule or ligand that has taken up a hydrogen.", "rates": {"about": "Rates are by transition-state theory, from each named method's energies on r²SCAN+rVV10's structures, with a value for each temperature. The spread is the range of the methods' logarithms. rev-vdW-DF2 and optB88-vdW are close kin, so their agreement shows little. Gases are ideal, with their translation, rigid rotation, symmetry number and spin. Calculated vibrations are r²SCAN+rVV10's harmonic ones, of the whole molecule and of the surface's light atoms that it engages. A small imaginary one counts as real, and any under 50 cm⁻¹ is raised to that. Estimated vibrations come from a rule of ours, which turns a gas's rigid motions into soft vibrations and is fitted to calculated ones, so their prefactors are only typical ones. On 919 calculated states, most of them outside that fit, it misses the free energy's thermal part by 12% on average (about 13-fold in a rate at 280 °C), and by far more with bulky ligands, so it's shifted to match a like calculated state where there is one. For a bulky precursor that is bonded or reacting on an insulator's layer, that shift instead comes from fits of ours to how tightly its structure is held, made on about 4,000 calculated states. With each face left out in turn, they miss those states' thermal part by 5% on average (about threefold in a rate at 250 °C). They're less sure in the most crowded states, and at a top that is no saddle. On a conductor's layer the same fits are used, and are less sure, since they were made on insulators. They're corrected there by half of their mean miss on the clean face, for that precursor or else for others. Every site is taken to cover 0.2 nm², to match the calculated one, to ignore its neighbours and to trap each molecule that strikes it while it's empty. Desorption follows from that by detailed balance. “At once” marks a constant over kT/h, about 10¹³ s⁻¹, where this theory fails and no spread is given. A reaction's rate is how fast an unreacted site is converted for good, if that were its only reaction. A product can fall back until its by-product leaves, or until a further step uses it up, which is assumed to take a second. Only the time that a site spends unreacted is counted, so a rate can exceed that step's. A layer's group that leaves as a molecule counts as lost only once it's in the gas. An H atom that splits off an arriving molecule on a metal is assumed not to return. The rate includes the wait for a molecule, so it can't exceed the collisions, and methods that all reach that limit may still differ on the barrier. Tunnelling, other conformers and a weakly bound molecule's free gliding are left out, so the spread isn't the whole error. These are single steps on an ideal face, and not rates of growth.", "celsius": [150, 250, 350], "pressures_Pa": {"precursor": 10, "inhibitor": 100}}, "surfaces": {"Ru(0001)": {"is": "bare Ru(0001)", "work_function_eV": {"r²SCAN+rVV10": 5.15}}, "SiOCH": {"is": "methylated amorphous SiO₂ (a model of SiOCH), with 2.8 Si–CH₃ and 1.4 OH per nm²", "note": "This is one patch of 1.5 nm² of one glass, whose sites differ from each other and from other patches'. It has strained small rings, and hollows about 5 Å deep. Its methyls are all on top, where a real low-k film also has them inside, and often pores.", "slab's_band_edges_from_the_vacuum_eV": {"r²SCAN+rVV10": {"highest_filled": -7.73, "lowest_empty": -1.43}, "HSE06-D3(BJ)": {"highest_filled": -8.57, "lowest_empty": -1.24}}}}, "precursor_on_the_clean_surfaces": {"Ru(0001)": {"doubts": ["Some of these results are doubtful; see the notes after them."], "whole_molecule": {"held_by": "10 bonds between its C and the face's Ru, 3 bonds between its Ru and the face's Ru and 1 bond between its O and the face's Ru", "shortest_distances_Å": {"its C to the face's Ru": 2.0, "its Ru to the face's Ru": 2.66, "its O to the face's Ru": 2.19}, "its_most_stretched_bond": "Ru–C, by 61%", "bader_charge_of_the_bound_molecule_e": -1.39, "binding_energy_eV": {"r²SCAN+rVV10": -4.17, "rev-vdW-DF2": -3.54, "optB88-vdW": -3.2, "spread": "0.97 eV (23%)"}, "vibrations": "calculated", "desorption": {"log10_prefactor_per_second_at_250_C": 18.9, "log10_rate_constant_per_second": {"r²SCAN+rVV10": [-32.3, -22.5, -15.8], "rev-vdW-DF2": [-24.7, -16.3, -10.7], "optB88-vdW": [-20.7, -13.1, -8.0], "spread": [11.6, 9.4, 7.8]}}}, "fastest_reaction_by_r²SCAN+rVV10_at_250_C": {"equation": "Ru(tmm)(CO)₃ → C₇H₅O₃Ru* + H*, by C–H scission", "doubts": ["Its top is the highest structure on the lowest way through all that DFT's search calculated, and may be no true saddle.", "Some of these results are doubtful; see the notes after them."], "sort": "scission of one of its C–H bonds", "lengths_at_its_top_Å": {"C–H, parting": 1.57}, "bader_charge_of_the_gas's_atoms_at_its_end_e": -1.74, "reaction_energy_eV": {"r²SCAN+rVV10": -4.55, "rev-vdW-DF2": -3.88, "optB88-vdW": -3.49, "spread": "1.06 eV (23%)"}, "vibrations": "calculated", "log10_prefactor_per_second_at_250_C": 13.1, "notes_on_the_results": {"doubts": ["An approximate top stands in for its transition state, so its rate is rough."]}}, "other_reactions": [{"equation": "Ru(tmm)(CO)₃ → Ru(tmm)(CO)₂* + CO*", "doubts": ["Some of these results are doubtful; see the notes after them."], "r²SCAN+rVV10": {"reaction_energy_eV": -4.26}, "notes_on_the_results": {"doubts": ["At 250 °C its product mostly falls back.", "Its top has no imaginary vibration among the atoms that were moved, so it's very flat, or needs more of the face to move.", "Its reaction energy is that of a lower form of the product, to which no way was calculated."]}}], "notes_on_the_results": {"doubts": ["The bound molecule has a bond far longer than in the gas (Ru–C, by 61%), so it's only loosely called whole. Its binding, and the barriers that count from it, are those of a molecule that has already opened or partly come apart."]}}, "SiOCH": {"cell": "1.45 nm², 109 atoms before the gas, 1×1 k-points and 540 eV", "whole_molecule": {"held_by": "1 hydrogen bond between its O and the face's H", "shortest_distances_Å": {"its O to the face's H": 2.1}, "bader_charge_of_the_bound_molecule_e": 0.0, "binding_energy_eV": {"r²SCAN+rVV10": -0.62, "rev-vdW-DF2": -0.55, "optB88-vdW": -0.78, "HSE06-D3(BJ)": -0.7, "ωB97M-V": -0.64, "spread": "0.23 eV (37%)"}, "vibrations": "calculated", "desorption": {"log10_prefactor_per_second_at_250_C": 17.4, "log10_rate_constant_per_second": {"r²SCAN+rVV10": [11.4, 12.6, "at once"], "rev-vdW-DF2": [12.3, "at once", "at once"], "optB88-vdW": [9.5, 11.0, 12.0], "HSE06-D3(BJ)": [10.5, 11.8, 12.7], "ωB97M-V": [11.2, 12.4, "at once"], "spread": [2.8, null, null]}}}, "fastest_reaction_by_r²SCAN+rVV10_at_250_C": {"equation": "O–H* + Ru(tmm)(CO)₃ → O–Ru(CO)₃(tmm·H)*", "doubts": ["Some of these results are doubtful; see the notes after them."], "sort": "addition of the face's O–H to its tmm ligand and its Ru", "lengths_at_its_top_Å": {"O–H, parting": 0.99, "H–C, forming": 1.87, "Ru–O, forming": 2.7}, "bader_charge_of_the_gas's_atoms_at_its_end_e": 0.73, "reaction_energy_eV": {"r²SCAN+rVV10": -0.94, "rev-vdW-DF2": -0.77, "optB88-vdW": -1.09, "HSE06-D3(BJ)": -0.95, "ωB97M-V": -1.05, "spread": "0.32 eV (34%)"}, "vibrations": "calculated", "log10_prefactor_per_second_at_250_C": 13.0, "notes_on_the_results": {"doubts": ["By r²SCAN+rVV10 at 250 °C its product mostly falls back, so its rate rests on the assumed further step, and would be higher if that is quicker.", "Its saddle is very loose, or another motion's.", "Its reaction energy is that of a lower form of the product, to which no way was calculated."]}}, "other_reactions": [{"equation": "Ru(tmm)(CO)₃ → Ru(tmm)(CO)₂* + CO", "r²SCAN+rVV10": {"reaction_energy_with_the_by_product_in_the_gas_eV": 1.17}}]}}, "inhibitor_on_the_clean_surfaces": {"Ru(0001)": {"whole_molecule": {"held_by": "4 bonds between its C and the face's Ru and 2 bonds between its O and the face's Ru", "shortest_distances_Å": {"its C to the face's Ru": 2.13, "its O to the face's Ru": 2.21}, "its_most_stretched_bond": "C–C, by 4%", "bader_charge_of_the_bound_molecule_e": -0.77, "binding_energy_eV": {"r²SCAN+rVV10": -3.45, "rev-vdW-DF2": -2.87, "optB88-vdW": -2.57, "spread": "0.88 eV (26%)"}, "vibrations": "calculated", "desorption": {"log10_prefactor_per_second_at_250_C": 19.4, "log10_rate_constant_per_second": {"r²SCAN+rVV10": [-22.2, -14.2, -8.8], "rev-vdW-DF2": [-15.2, -8.6, -4.1], "optB88-vdW": [-11.7, -5.7, -1.7], "spread": [10.5, 8.5, 7.1]}}}, "fastest_reaction_by_r²SCAN+rVV10_at_250_C": {"equation": "PhCOOH → C₇H₅O₂* + H*, by O–H scission", "sort": "scission of its O–H bond", "lengths_at_its_top_Å": {"O–H, parting": 1.31}, "bader_charge_of_the_gas's_atoms_at_its_end_e": -1.43, "vibrations": "calculated", "log10_prefactor_per_second_at_250_C": 12.9}, "other_reactions": [{"equation": "PhCOOH → C₇H₅O₂* + H*, by C–H scission"}]}, "SiOCH": {"cell": "1.45 nm², 109 atoms before the gas, 1×1 k-points and 540 eV", "whole_molecule": {"held_by": "1 hydrogen bond between its O and the face's H and 1 hydrogen bond between its H and the face's O", "shortest_distances_Å": {"its O to the face's H": 1.73, "its H to the face's O": 1.95}, "bader_charge_of_the_bound_molecule_e": 0.02, "binding_energy_eV": {"r²SCAN+rVV10": -0.9, "rev-vdW-DF2": -0.81, "optB88-vdW": -1.05, "HSE06-D3(BJ)": -0.93, "ωB97M-V": -0.91, "spread": "0.24 eV (27%)"}, "vibrations": "calculated", "desorption": {"log10_prefactor_per_second_at_250_C": 18.0, "log10_rate_constant_per_second": {"r²SCAN+rVV10": [8.6, 10.4, 11.6], "rev-vdW-DF2": [9.6, 11.2, 12.3], "optB88-vdW": [6.7, 8.9, 10.3], "HSE06-D3(BJ)": [8.1, 10.0, 11.3], "ωB97M-V": [8.4, 10.2, 11.5], "spread": [2.9, 2.3, 2.0]}}}, "fastest_reaction_by_r²SCAN+rVV10_at_250_C": {"equation": "OH* + PhCOOH → C₇H₅O₂* + H₂O", "sort": "condensation of its O–H with the face's O–H group", "lengths_at_its_top_Å": {"O–H, parting": 1.79, "Si–O, parting": 2.38, "H–O, forming": 0.98, "Si–O, forming": 1.68}, "reaction_energy_with_the_by_product_in_the_gas_eV": {"r²SCAN+rVV10": -0.04, "rev-vdW-DF2": 0.0, "optB88-vdW": -0.19, "HSE06-D3(BJ)": -0.12, "ωB97M-V": -0.11, "spread": "0.19 eV"}, "desorption_barrier_of_the_by_product_eV": {"r²SCAN+rVV10": 0.48, "rev-vdW-DF2": 0.47, "optB88-vdW": 0.54, "HSE06-D3(BJ)": 0.47, "ωB97M-V": 0.46, "spread": "0.08 eV (17%)"}, "vibrations": "calculated", "log10_prefactor_per_second_at_250_C": 12.4}, "other_reactions": [{"equation": "PhCOOH → C₇H₅O₂* + H*, by O–H scission, opening one of the face's Si–O bonds", "notes_on_the_results": {"doubts": ["At 250 °C its product mostly falls back."]}}]}}, "inhibitor_layers": {"Ru(0001)": {"form": "a layer of C₇H₅O₂ from PhCOOH, held by C–Ru and O–Ru bonds (PhCOOH → C₇H₅O₂* + ½ H₂)", "molecules_in_the_cell": 3, "molecules_per_nm2": 1.9, "height_Å": 2.7, "bonds_to_the_face": {"O–Ru": {"for_each_molecule": 2.0, "mean_Å": 2.11}, "C–Ru": {"for_each_molecule": 6.0, "mean_Å": 2.33}}, "share_of_the_face_hidden_from_above": 0.85, "widest_opening_from_above_Å": 2.0, "widest_opening_with_one_missing_Å": 7.0, "energy_of_adding_the_first_eV": {"r²SCAN+rVV10": -3.62, "rev-vdW-DF2": -3.08, "optB88-vdW": -2.83, "spread": "0.79 eV (22%)"}}, "SiOCH": {"form": "a layer of C₇H₅O₂ from PhCOOH, held by O–Si bonds, in place of some of the face's OH (PhCOOH + OH* → C₇H₅O₂* + H₂O)", "doubts": ["Some of these results are doubtful; see the notes after them."], "molecules_in_the_cell": 1, "molecules_per_nm2": 0.7, "height_Å": 4.0, "bonds_to_the_face": {"O–Si": {"for_each_molecule": 1.0, "mean_Å": 1.66}}, "share_of_the_face_hidden_from_above": 0.22, "widest_opening_from_above_Å": 10.1, "face's_protons_left_in_the_cell": {"O–H": 1}, "energy_of_adding_the_first_eV": {"r²SCAN+rVV10": -0.11, "rev-vdW-DF2": -0.04, "optB88-vdW": -0.2, "HSE06-D3(BJ)": -0.14, "ωB97M-V": -0.17, "spread": "0.16 eV (145%)"}, "loss_by_heat": {"equation": "C₇H₅O₂* + H* → C₆H₆ + CO₂*", "doubts": ["Some of these results are doubtful; see the notes after them."], "reaction_energy_with_the_by_product_in_the_gas_eV": {"r²SCAN+rVV10": 2.47, "rev-vdW-DF2": 2.33, "optB88-vdW": 2.47, "HSE06-D3(BJ)": 2.57, "ωB97M-V": 2.46, "spread": "0.24 eV (10%)"}, "vibrations": "estimated", "log10_rate_per_molecule_per_second": {"r²SCAN+rVV10": [-26.4, -18.8, -13.6], "rev-vdW-DF2": [-22.8, -15.9, -11.2], "optB88-vdW": [-22.8, -15.9, -11.2], "HSE06-D3(BJ)": [-28.2, -20.3, -14.8], "ωB97M-V": [-26.8, -19.1, -13.9], "spread": [5.4, 4.4, 3.6]}, "notes_on_the_results": {"doubts": ["A constrained structure stands in for its transition state, so its rate is rough."]}}, "notes_on_the_results": {"doubts": ["By r²SCAN+rVV10 this form wouldn't be taken up in 100 s at 100 Pa and then stay for a second, between 100 and 300 °C, so the layer may not form.", "The layer that we call full hides 22% of the face, not counting the face's own groups, and has an opening 10.1 Å wide. Molecules in another form might fill that."]}}}, "precursor_on_a_full_layer": {"Ru(0001)": {"cell": "1.57 nm², with 142 atoms in the slab and its layer, 2×2 k-points and a cutoff of 540 eV", "whole_molecule": {"held_by": "no bond or hydrogen bond, going by distances", "shortest_distances_Å": {"its C to an inhibitor's H": 2.48}, "height_of_its_Ru_above_the_undisturbed_layer's_highest_heavy_atom_Å": 3.7, "bader_charge_of_the_bound_molecule_e": -0.01, "binding_energy_eV": {"r²SCAN+rVV10": -0.66, "rev-vdW-DF2": -0.53, "optB88-vdW": -0.73, "spread": "0.20 eV (30%)"}, "vibrations": "estimated", "desorption": {"log10_prefactor_per_second_at_250_C": 17.6, "log10_rate_constant_per_second": {"r²SCAN+rVV10": [11.0, 12.3, "at once"], "rev-vdW-DF2": [12.5, "at once", "at once"], "optB88-vdW": [10.2, 11.6, 12.6], "spread": [2.3, null, null]}}}, "fastest_reaction_by_r²SCAN+rVV10_at_250_C": {"equation": "[C₇H₅O₂]* + Ru(tmm)(CO)₃ → [C₇H₅O₂]Ru(tmm)(CO)₂* + CO, where the inhibitor's group is in square brackets", "doubts": ["Some of these results are doubtful; see the notes after them."], "sort": "an attack at a lone pair of the inhibitor's O", "lengths_at_its_top_Å": {"Ru–C, parting": 2.94, "Ru–O, forming": 3.04}, "reaction_energy_with_the_by_product_in_the_gas_eV": {"r²SCAN+rVV10": 0.87, "rev-vdW-DF2": 1.0, "optB88-vdW": 0.74, "spread": "0.26 eV (30%)"}, "desorption_barrier_of_the_by_product_eV": {"r²SCAN+rVV10": 0.18, "rev-vdW-DF2": 0.16, "optB88-vdW": 0.22, "spread": "0.06 eV (33%)"}, "vibrations": "estimated", "log10_prefactor_per_second_at_250_C": 13.0, "notes_on_the_results": {"doubts": ["Its saddle wasn't followed down to the reactants and the products."]}}, "other_reactions": [{"equation": "Ru(tmm)(CO)₃ → C₇H₅O₃Ru* + H*, by C–H scission", "doubts": ["Some of these results are doubtful; see the notes after them."], "r²SCAN+rVV10": {"reaction_energy_eV": 0.88}, "notes_on_the_results": {"doubts": ["The search moved inhibitors by up to 2.2 Å across the face, and the energies include that. No barrier to those moves was calculated, so the layer may block more than this shows."]}}]}, "SiOCH": {"note": "These take the layer as given, though r²SCAN+rVV10 doesn't show it to stay at 150 or 250 or 350 °C.", "cell": "1.45 nm², with 121 atoms in the slab and its layer, 1×1 k-points and a cutoff of 540 eV", "whole_molecule": {"held_by": "no bond or hydrogen bond, going by distances", "shortest_distances_Å": {"its H to the face's Si": 2.93}, "height_of_its_Ru_above_the_undisturbed_layer's_highest_heavy_atom_Å": -0.6, "bader_charge_of_the_bound_molecule_e": -0.01, "binding_energy_eV": {"r²SCAN+rVV10": -0.6, "rev-vdW-DF2": -0.55, "optB88-vdW": -0.8, "HSE06-D3(BJ)": -0.68, "ωB97M-V": -0.65, "spread": "0.25 eV (42%)"}, "vibrations": "estimated", "desorption": {"log10_prefactor_per_second_at_250_C": 17.6, "log10_rate_constant_per_second": {"r²SCAN+rVV10": [11.7, 12.9, "at once"], "rev-vdW-DF2": [12.4, "at once", "at once"], "optB88-vdW": [9.3, 10.9, 12.0], "HSE06-D3(BJ)": [10.7, 12.1, 12.9], "ωB97M-V": [11.1, 12.3, "at once"], "spread": [3.1, null, null]}}}, "fastest_reaction_by_r²SCAN+rVV10_at_250_C": {"equation": "Ru(tmm)(CO)₃ → Ru(tmm)(CO)₂* + CO", "sort": "loss of its CO to the gas", "lengths_at_its_top_Å": {"Ru–C, parting": 2.82, "Ru–O, forming": 2.73}, "reaction_energy_with_the_by_product_in_the_gas_eV": {"r²SCAN+rVV10": 1.08, "rev-vdW-DF2": 1.15, "optB88-vdW": 0.88, "HSE06-D3(BJ)": 1.01, "ωB97M-V": 0.74, "spread": "0.41 eV (38%)"}, "desorption_barrier_of_the_by_product_eV": {"r²SCAN+rVV10": 0.32, "rev-vdW-DF2": 0.32, "optB88-vdW": 0.45, "HSE06-D3(BJ)": 0.37, "ωB97M-V": 0.34, "spread": "0.13 eV (41%)"}, "vibrations": "estimated", "log10_prefactor_per_second_at_250_C": 13.4}, "other_reactions": [{"equation": "O–H* + Ru(tmm)(CO)₃ → O–Ru(CO)₃(tmm·H)*", "notes_on_the_results": {"doubts": ["At 250 °C its product mostly falls back."]}}, {"equation": "[C₇H₅O₂]* + Ru(tmm)(CO)₃ → [C₇H₅O₂]Ru(tmm)(CO)₂* + CO, where the inhibitor's group is in square brackets", "doubts": ["Its by-product was started where a simple model of dispersion holds it well, so it may bind more strongly elsewhere on the surface.", "Some of these results are doubtful; see the notes after them."], "r²SCAN+rVV10": {"reaction_energy_with_the_by_product_in_the_gas_eV": 1.08}, "notes_on_the_results": {"doubts": ["Its saddle wasn't followed down to the reactants and the products."]}}]}}, "precursor_on_a_layer_with_one_molecule_missing": {"Ru(0001)": {"cell": "1.57 nm², with 128 atoms in the slab and its layer, 2×2 k-points and a cutoff of 540 eV", "not_searched": ["No further reaction was searched, since in the learned potential the precursor reacts freely with the face itself."], "whole_molecule": {"held_by": "bonding of its C to the face's Ru, bonding of its Ru to the face's Ru and bonding of its O to the face's Ru", "shortest_distances_Å": {"its Ru to the face's Ru": 2.69, "its C to the face's Ru": 1.92}, "height_of_its_Ru_above_the_undisturbed_layer's_highest_heavy_atom_Å": 0.1, "bader_charge_of_the_bound_molecule_e": -1.19, "binding_energy_eV": {"r²SCAN+rVV10": -4.01, "rev-vdW-DF2": -3.36, "optB88-vdW": -3.2, "spread": "0.81 eV (20%)"}, "vibrations": "estimated", "desorption": {"log10_prefactor_per_second_at_250_C": 19.1, "log10_rate_constant_per_second": {"r²SCAN+rVV10": [-28.4, -19.3, -13.1], "rev-vdW-DF2": [-20.7, -13.1, -7.9], "optB88-vdW": [-18.8, -11.6, -6.7], "spread": [9.6, 7.7, 6.4]}}}, "other_reactions": [{"equation": "Ru(tmm)(CO)₃ → its products* (Ru–C parted)", "doubts": ["Some of these results are doubtful; see the notes after them."], "r²SCAN+rVV10": {"reaction_energy_eV": -3.74}, "notes_on_the_results": {"doubts": ["No barrier was found.", "At 250 °C its product mostly falls back.", "That nothing hinders its way from the gas is the learned potential's finding alone."]}}]}, "SiOCH": "The cell holds one molecule, so this is the clean surface."}, "comparison": {"about": "These are calculated steps on ideal slabs, and no forecast of whether or where a film grows, even where the methods agree. A rule that we built on such steps called 22 of 50 published cases of selective deposition rightly (44%), where always saying “no selectivity” gets 25. What follows comes from the same states as the rates above. The precursor's uptake is how often an empty site gains it for at least a second. Where the bound molecule stays that long, every collision is assumed to count, less any that a calculated saddle before that state turns back. Otherwise it's the collisions times the chance of its likeliest reaction that leaves its central atom there. It has a range where a product can fall back or carry that atom off, or where the whole molecule, if it ignored its neighbours, would fill most sites but leaves within a second, as the further step that uses that state up takes a second or no time. Where r²SCAN+rVV10 has a by-product leave within that second, its calculated exit is the further step, and gives no range. By our own criterion the inhibitor stays where a lone molecule takes the layer's form within 100 s at 100 Pa, and then can't return to the gas within a second. A form that loses an H to a metal, or an acidic one to a bare metallic nitride's N or a metal's adsorbed O (whose hop to the metal is assumed), stays instead unless it's over 0.2 eV uphill in free energy, with that H adsorbed or gone as H₂ at 0.1 Pa, and always where we lack the H's energy. The layer is then taken to be complete, unless heat removes one of its molecules, or takes one over the top of a scission on a metal (other than a β hydrogen's), within a second, which may only thin it, and the precursor then has no rate. Nor has it where a form that wouldn't last crosses such a top, or loses one of two fragments other than H, sooner than it returns to the gas. Otherwise, where no form stays the surface is taken to be clean, though a few molecules may still break there, and where only another form does, whose layer wasn't calculated, the precursor has no rate. A layer is full by our own cut-off on what a further molecule gains, and a missing molecule's site is as it was before the inhibitor came. Further bonds, cross-links and reactions of a molecule's leftover ligands are left out, and only a few sorts of loss were searched. A form that has given off a by-product is assumed not to return, though on a hydroxylated oxide it might, by taking a neighbouring OH's proton.", "the_inhibitor's_fate": {"Ru(0001)": {"note": "These leave out its decomposition, which has no calculated rate.", "r²SCAN+rVV10": ["stays unless it decomposes", "stays unless it decomposes", "stays unless it decomposes"], "rev-vdW-DF2": ["stays unless it decomposes", "stays unless it decomposes", "stays unless it decomposes"], "optB88-vdW": ["stays unless it decomposes", "stays unless it decomposes", "stays unless it decomposes"]}, "SiOCH": {"r²SCAN+rVV10": ["reacts too slowly to stay", "reacts too slowly to stay", "reacts too slowly to stay"], "rev-vdW-DF2": ["reacts too slowly to stay", "reacts too slowly to stay", "reacts too slowly to stay"], "optB88-vdW": ["stays", "stays", "stays"], "HSE06-D3(BJ)": ["reacts too slowly to stay", "reacts too slowly to stay", "reacts too slowly to stay"], "ωB97M-V": ["reacts too slowly to stay", "reacts too slowly to stay", "stays"]}}, "log10_of_the_precursor's_uptake_on_Ru(0001)_over_that_on_SiOCH": {"without the inhibitor": {"r²SCAN+rVV10": [11.0, 10.3, "8.9 to 11.4"], "rev-vdW-DF2": [11.2, "9.9 to 11.8", "9.0 to 12.7"], "optB88-vdW": [8.2, "7.5 to 8.8", "7.0 to 10.2"], "spread": [3.0, 3.0, 2.5]}}, "at_250_C": {"the inhibitor": "By r²SCAN+rVV10, on Ru(0001) the inhibitor stays unless it decomposes, and on SiOCH it reacts too slowly to stay. On Ru(0001) one more molecule would still lower the free energy, by about 0.5 eV, so a real layer may be denser, and may block better. On Ru(0001) no rate is given for the layer's loss by heat or H₂. On SiOCH the inhibitor would react in about 10^2.5 s, so a longer dose or a slightly lower barrier would leave some of it. By optB88-vdW, on SiOCH it stays. The film's own surface is like Ru(0001), so in this model further doses of the inhibitor would fare on the film as they do there.", "without the inhibitor": "By r²SCAN+rVV10, on Ru(0001) the precursor binds by 4.2 eV and stays, and is assumed to be taken up at every collision, which is an upper limit, as any barrier on its way in is left out. On Ru(0001) its bound state already has a bond far longer than in the gas, and so is partly reacted. On SiOCH the precursor is taken up by reacting (O–H* + Ru(tmm)(CO)₃ → O–Ru(CO)₃(tmm·H)*), at about 10^-6 s⁻¹. On SiOCH that reaction may have an easier way than the one that is given, so the rate may be too low. Its calculated uptake is at least tenfold faster on Ru(0001) by all 3 methods."}}, "run_times": {"about": "Measured hours of all the calculations that this pair draws on, most of which other records share. A card is a GPU.", "programs": ["dft", "dft", "PET-MAD-S 1.6.0", "simple-dftd3 1.7"], "r²SCAN+rVV10": {"core_hours": 1452.88}, "rev-vdW-DF2": {"core_hours": 164.18}, "optB88-vdW": {"core_hours": 206.04}, "HSE06-D3(BJ)": {"core_hours": 65.07, "card_hours": 0.05}, "ωB97M-V": {"core_hours": 150.34, "card_hours": 0.1}, "searches, and other runs": {"core_hours": 591.93, "card_hours": 0.27}}}